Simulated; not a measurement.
{"formula": "Cs2CuCrS4", "space_group": "C2/c", "property": "band gap", "method": {"name": "HSE06, without phonons or spin–orbit coupling", "program": "dft", "known_error": "In our tests on 44 magnetic insulators of 3d metals, HSE06 missed the measured gap, mostly an edge of absorption, by 0.7 eV on average, and was usually too wide."}, "notes": ["Whether the gap is direct is judged in the zone of the magnetic cell, which is twice as large as the crystal's primitive cell and folds its bands.", "HSE06 can open a false gap in a magnetic chalcogenide, pnictide or intermetallic compound of V, Cr, Fe, Co or Ni that is really a metal, or make a real gap far too wide: in one of our tests three times the measured one.", "The remaining notes are on the crystal's structure and ground state.", "r²SCAN+rVV10 can choose the wrong magnetic order, or give one to a crystal that really has none."], "caution": "The crystal's structure or ground state is in some doubt; see the notes after the results.", "structure": {"cell": {"a": 14.192, "b": 5.305, "c": 13.302, "beta": 118.12}, "sites": [["Cs", "8f", 0.1747, 0.2353, 0.0952], ["Cu", "4e", 0, 0.9982, 0.25], ["Cr", "4e", 0, 0.4977, 0.25], ["S", "8f", 0.0613, 0.2699, 0.6618], ["S", "8f", 0.1277, 0.268, 0.3702]], "relaxed_in": "r²SCAN+rVV10", "starting_structure": "a calculated one from the Alexandria database"}, "values": {"band_gap_eV": 1.4, "gap_type": "indirect", "least_direct_gap_eV": 1.44}, "ground_state": {"method": "r²SCAN+rVV10", "program": "dft", "energy_above_hull_meV_per_atom": 7, "band_gap_eV": 0.28, "magnetic_order": "antiferromagnetic"}, "notes_on_the_results": {"notes": ["The remaining notes are on the crystal's structure and ground state.", "The crystal's relaxation began in space group Fddd with 16 atoms in the primitive cell, and didn't keep that symmetry.", "Against the structure on which the magnetic orders were first compared, the lowest one's relaxation strains the crystal by up to 4.6% and shifts atoms by up to 0.78 Å.", "Calculated moments can open a gap as narrow as this crystal's in one that is really a metal, as r²SCAN's do in TaSe₂, though a real gap may also be wider."]}, "run_times": {"this_property": ["HSE06 single point with band energies (32 atoms, 8 k-points, bands at 4 k-points, spin-polarised): 1.9 min on 32 vCPUs (Intel Xeon)."]}}